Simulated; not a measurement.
{"formula": "InBi5", "space_group": "Cmmm", "property": "orbital make-up of the electronic states", "method": {"name": "r²SCAN+rVV10, with Löwdin's projections of the states", "program": "our DFT code", "known_error": "In our tests on 61 crystals, our DFT code and VASP agreed within 0.05 eV on a centre and 1 point on a share nine times in ten, but another choice of orbitals often changes a share by 10 to 60% of itself, and typically moves a centre by 0.1 eV, or by 0.3 for an early metal's d and 0.7 for a metal's p."}, "notes": ["Our DFT code projects the states on free atoms' orbitals, made orthogonal by Löwdin's method, and our own script averages over energy, so counts and shares are approximate.", "A shell's centre is the mean energy of the middle 80% of its filled states, over all its element's atoms, and its marks are the means around their 10% and 90% points. Its count includes its share of the bonds, so a formally empty shell has one too.", "Energies are from the Fermi level, and states are counted down to −17 eV. A shell may have gaps between its marks, so its centre is a mean and needn't be a level. Weight in a distant band can pull a mark far out, and the centre too.", "Densities of states are of both spins, and are converged to about 5%, except beside narrow peaks and in dips. Those at the Fermi level are averaged over about 0.1 eV, so beside a steep edge they take in its tail.", "The rest of the states lies in shells that aren't named, such as most elements' outer s, or in no orbital, as between the atoms.", "These states are calculated without spin–orbit coupling, which would split Bi 6p and In 5p."], "caution": "The crystal's structure or ground state is in some doubt; see the notes after the results.", "structure": {"cell": {"a": 5.263, "b": 17.145, "c": 4.099}, "sites": [["In", "2a", 0, 0, 0], ["Bi", "2c", 0.5, 0, 0.5], ["Bi", "4i", 0, 0.3494, 0], ["Bi", "4j", 0, 0.1885, 0.5]], "relaxed_in": "r²SCAN+rVV10", "starting_structure": "a calculated one from the Alexandria database"}, "values": {"filled_shells": {"In 5s": {"electrons_per_atom": 1.7, "centre_eV": -4.36, "lower_mark_eV": -6.5, "upper_mark_eV": -1.0}, "In 5p": {"electrons_per_atom": 1.5, "centre_eV": null, "lower_mark_eV": null, "upper_mark_eV": -0.6}, "Bi 6s": {"electrons_per_atom": 1.9, "centre_eV": -10.84, "lower_mark_eV": -12.8, "upper_mark_eV": -6.0}, "Bi 6p": {"electrons_per_atom": 3.0, "centre_eV": -2.77, "lower_mark_eV": -7.3, "upper_mark_eV": -0.5}}, "states_at_the_fermi_level_per_eV_per_atom": 0.58, "mean_states_per_eV_per_atom_in_ranges_from_the_fermi_level": {"−1.5 to 0 eV": 0.58, "−0.3 to 0 eV": 0.59, "0 to 0.3 eV": 0.54, "0 to 1.5 eV": 0.58}, "shares_at_the_fermi_level_percent": {"Bi 6p": 81, "In 5p": 7, "Bi 6s": 5, "In 5s": 5, "the rest": 3}, "states_at_the_fermi_level_per_eV_per_atom_of_its_element": {"In 5s": 0.16, "In 5p": 0.24, "Bi 6s": 0.034, "Bi 6p": 0.56}}, "ground_state": {"method": "r²SCAN+rVV10", "program": "our DFT code", "energy_above_hull_meV_per_atom": 163, "magnetic_order": "none"}, "notes_on_the_results": {"notes": ["Part of In 5p lies far down, among the s bands, which pull its lower mark down to −12.0 eV, and can pull its centre too, which comes out at −3.98 eV, so neither is given as a value.", "Within 1.5 eV of the Fermi level the density of states, per eV and atom and averaged over about 0.1 eV, is highest (0.72) at +1.10 eV. Within 1.5 eV of the Fermi level it is lowest (0.50) at +0.40 eV.", "The remaining notes are on the crystal's structure and ground state.", "Started from a learned potential's guess instead, DFT relaxes the crystal into another form, with space group Cmmm and 31.86 Å³ per atom, which is 7 meV per atom lower, and which the energy above the hull doesn't count."]}, "run_times": {"this_property": ["Our DFT code, r²SCAN+rVV10 single point with density of states (6 atoms, 441 k-points, 2,704-point k-mesh for the density of states): 22 s on 16 vCPUs (AMD EPYC)."]}}